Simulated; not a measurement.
{"formula": "Au3Zn8", "space_group": "C2/m", "property": "Bader charges", "method": {"name": "r²SCAN, with Bader's analysis of the density", "program": "our DFT code", "known_error": "In our tests on over 100 crystals, our DFT code's and VASP's mean charges of an element differed by 0.01 e in the median, and by about 0.3 e at most, in perchlorates, where our DFT code's match a calculation with all the electrons."}, "notes": ["Sites are numbered by element in the order of the structure's list, and are given only where an element's atoms differ by 0.05 e or more.", "A Bader charge is not an oxidation state: in a salt it's usually smaller, and in an alloy it also counts how the atoms share the space.", "Our own script averages the atoms' charges, and gives any maximum of the density on a bond between two like atoms of a non-metal or metalloid to those atoms.", "Electrons between the atoms, as in an electride, count as an atom's unless the density has a maximum there.", "The values leave out spin–orbit coupling."], "values": {"mean_charges_e": {"Au": -0.9, "Zn": 0.34}, "charges_of_unlike_sites_e": {"Au1": -0.94, "Au2": -0.87, "Zn1": 0.32, "Zn2": 0.31, "Zn3": 0.37, "Zn4": 0.35}, "mean_basin_volumes_Å3": {"Au": 20.7, "Zn": 12.6}}, "structure": {"cell": {"a": 8.712, "b": 3.863, "c": 10.007, "beta": 104.25}, "sites": [["Au", "2a", 0, 0, 0], ["Au", "4i", 0.1016, 0, 0.6446], ["Zn", "4i", 0.1776, 0, 0.2732], ["Zn", "4i", 0.2755, 0, 0.9128], ["Zn", "4i", 0.3675, 0, 0.5468], ["Zn", "4i", 0.4542, 0, 0.1835]], "relaxed_in": "r²SCAN", "starting_structure": "a calculated one from the Alexandria database"}, "ground_state": {"method": "r²SCAN", "program": "our DFT code", "energy_above_hull_meV_per_atom": 31, "magnetic_order": "none"}, "run_times": {"this_property": ["Our DFT code, r²SCAN single point with Bader charges (11 atoms, 540 k-points): 33 s on 16 vCPUs (Intel Xeon)."]}}